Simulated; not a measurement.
{"formula": "TbPO4", "space_group": "I4_1/amd", "property": "the optical frequencies, with the atoms that move in each", "method": {"name": "lattice dynamics at Γ, starting from the crystal as relaxed in MS2", "program": "VASP 6.6.1", "run_in": "MS2", "as_run": ["VASP calculated the vibrations at Γ from displacements in MS2, for the relaxed crystal."], "in_general": "The harmonic frequencies at the zone centre of the primitive cell are calculated in the ground state's own method and magnetic order, for a metal or an insulator. They leave out the longitudinal shift, anharmonicity and the rest of the zone, so they can't show that a crystal is stable. Against 15 or more crystals' measurements, r²SCAN's and HSE06's highest frequency was typically 2 or 3% off, more if soft. Our DFT code gives the force constants, or VASP the forces on displaced atoms, from which our own scripts take them. The scripts impose the crystal's symmetry and the acoustic sum rule, and find the modes.", "caveats": ["Our PAW files hold the 4f electrons of Tb in the core, as those of a trivalent ion, so its 4f moments and levels are left out unless a method treats that shell by name."]}, "notes": ["VASP calculated the vibrations at Γ from displacements in MS2, for the relaxed crystal."], "values": {"lowest_optical_vibration_at_Γ_in_cm⁻¹": 112, "highest_vibration_at_Γ_without_the_longitudinal_shift_in_cm⁻¹": 1048}, "structure": {"origin_choice": 2, "cell": {"a": 6.912, "c": 6.014}, "sites": [["Tb", "4a", 0, 0.75, 0.125], ["P", "4b", 0, 0.25, 0.375], ["O", "16h", 0, 0.0756, 0.2156]], "relaxed_in": "MS2", "starting_structure": "a measured one from the Crystallography Open Database"}, "notes_on_the_results": {"notes": ["Optical vibrations at Γ in cm⁻¹, each with the element that has the largest share of its kinetic energy: 112 (100% O), 128 (×2, 71% Tb), 140 (94% Tb), 177 (×2, 69% O), 187 (×2, 48% O), 223 (100% O), 263 (54% O), 280 (×2, 75% O), 289 (67% O), 321 (×2, 96% O), 321 (100% O), 404 (100% O), 473 (100% O), 507 (×2, 72% O), 547 (100% O), 563 (×2, 79% O), 615 (66% O), 635 (70% O), 974 (100% O), 981 (×2, 58% O), 987 (100% O), 1007 (×2, 58% O), 1048 (55% O), 1048 (60% O). In a polar crystal these are the transverse frequencies.", "Each element's frequency in cm⁻¹, if one of its atoms moved in every primitive cell, all in step, with the other atoms held, as a root mean square over sites and directions: Tb 151, P 729 and O 586. The root mean square of all the frequencies at Γ, with the three acoustic ones as zero, is 567 cm⁻¹."]}, "run_times": {"this_calculation": ["VASP, MS2 forces in one displaced cell for Γ phonons, 8 runs (12 atoms, 4×4×4 k-mesh): 42 to 81 s each on 16 vCPUs, summing to 7.8 min."]}}